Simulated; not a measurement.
{"formula": "BaRh2P2", "space_group": "C2/c", "property": "optical response and colour of a metal", "method": {"name": "r²SCAN", "program": "dft", "known_error": "In our tests on 21 metals, its reflectance near 633 nm missed the measured one by 4 percentage points in the median, but by 19 to 28 in copper, TiN and AuAl₂, and in an earlier test by 38 in VN."}, "notes": ["The spectrum is that of independent particles, without local fields or spin–orbit coupling. The free electrons' damping isn't calculated, but taken as 0.1 eV. The transitions between bands are smeared by 0.1 eV, and their lifetimes, which would smooth peaks and dips, are left out.", "A reflectance is a flat surface's at normal incidence, and the colour is that of its mirror reflection in daylight. They and ε are means over polarisations. The film is free-standing and has that mean ε, and the sunlight is AM1.5G. The sphere is far smaller than the wavelength, and a value for a range is a mean over photon energy.", "The lowest plasmon is taken as the first energy at which ε₁ rises through zero with an ε₂ under 2, or under 5 if that zero is sharp. The strongest peak of energy loss can lie far higher. Over 8 eV ε₁ often grazes zero, so the plasmon can be many eV wide, and another zero could have counted. Its energy hasn't been tested against measurement."], "caution": "The crystal's structure or ground state is in some doubt; see the notes after the results.", "structure": {"cell": {"a": 10.551, "b": 6.786, "c": 7.5, "beta": 132.21}, "sites": [["Ba", "4e", 0, 0.1098, 0.25], ["Rh", "8f", 0.1169, 0.3948, 0.7146], ["P", "8f", 0.1798, 0.3524, 0.0817]], "relaxed_in": "r²SCAN", "starting_structure": "a calculated one from the Open Quantum Materials Database"}, "values": {"unscreened_plasma_energy_of_free_electrons_eV": 2.43, "least_unscreened_plasma_energy_over_polarisations_eV": 2.02, "polarisation_of_plasmon_and_onset": "in the direction in which the crystal conducts best", "lowest_plasmon_eV": 13.55, "interband_onset_eV": null, "reflectance_percent": {"450 nm": 41, "550 nm": 45, "633 nm": 48, "650 nm": 49}, "permittivity_at_633_nm": {"ε1": 0.39, "ε2": 14}, "interband_ε2": {"0.5 eV": 35, "0.75 eV": 28, "1 eV": 26, "1.25 eV": 27, "1.5 eV": 23, "2 eV": 14, "3 eV": 9.4, "5 eV": 6.4}, "colour_CIELAB": {"L*": 73, "a*": 2, "b*": 5, "C*": 5}, "sunlight_absorbed_by_an_opaque_piece_percent": 50, "daylight_through_a_10_nm_film_percent": 35, "width_of_hyperbolic_range_eV": 0.0, "absorption_of_a_small_sphere_in_water_um2_per_um3": {"400 to 700 nm": 20, "700 to 1350 nm": 5.8}, "mean_interband_ε2_from_800_to_2500_nm": 27}, "ground_state": {"method": "r²SCAN", "program": "dft", "energy_above_hull_meV_per_atom": 12, "magnetic_order": "none"}, "notes_on_the_results": {"notes": ["The free electrons' plasma energy is 2.43 eV (2.9 along b, 2.4 at 9° from a and 2.0 nearly perpendicular to the ab plane). The plasmon is given for light polarised in the direction in which the crystal conducts best. That polarisation's ε₁ first rises through zero at 0.89 eV, but with an ε₂ of 30 that is too damped to count as a plasmon. The lowest zero that is sharp, or has little loss, is the plasmon at 13.55 eV.", "For light polarised in the direction in which the crystal conducts best, the ε₂ of the transitions between bands is already over 1 at 0.3 eV, the lowest energy that is looked at, so no onset is given. A clear window, in which it stays under 1 just above the plasmon, is looked for only where the plasmon lies under 5 eV.", "At 633 nm, by axis, ε is −1.8 + 13i along b, 1.2 + 16i at 20° from c and 1.9 + 14i at 22° from a. Depending on the polarisation, the reflectance runs from 46 to 50%, a contrast of 4 points.", "The absorption of a small sphere of it in water has no strong, clear peak between 0.5 and 5 eV, but rises to 46 μm² per μm³ by 5 eV. The sphere's plasmon needs ε₁ near −3.5 and a small ε₂.", "From 1.28 eV to 3.51 eV, ε₁ is negative for one polarisation and positive for another, and that is the widest of several such stretches. But to count as hyperbolic it has to be larger in size than ε₂ in both, and no such range is 0.05 eV wide. Within that stretch it comes nearest at 2.20 eV, where ε is −2.6 + 11i along b and 3.3 + 12i at 54° from a.", "The remaining notes are on the crystal's structure and ground state.", "The crystal lies 12 meV per atom above another structure of this formula, one from the Materials Project in space group I4/mmm."]}, "run_times": {"this_property": ["r²SCAN single point with independent-particle optics (10 atoms, 320 k-points, 160-point k-mesh for the optics, 143 bands, k·p interpolation between the k-points): 73 s on 16 vCPUs (AMD EPYC)."]}}